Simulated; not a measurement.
{"formula": "ZrVFe", "space_group": "Imma", "property": "magnetocrystalline anisotropy and orbital moments", "method": {"name": "r²SCAN with spin–orbit coupling, in the projected form, by second variation, summed by tetrahedra, without the spins' canting", "program": "dft", "known_error": "On 20 ferromagnetic metals in our tests, given their measured structures and orders, it had the measured easy direction for 16 and the anisotropy constant within a factor of two for 10, but another order can reverse its sign. r²SCAN has no unique form for spins that can tilt. On 60 random magnets with small cells, in the DFT code but with smearing, older PAW data and coarser k-meshes, the spin–orbit part in its multicollinear form, which we trust less, differed from the projected form's by a median of 21%, and had the other sign for 6."}, "notes": ["In the calculated order, spins are opposed in all of the Fe–V pairs at 2.55 Å and in none of the Fe–Fe pairs at 2.55 Å. The real crystal's pattern can be another.", "The anisotropy is for 0 K, and includes the dipolar energy. We haven't tested the orbital moments against measurements.", "The remaining notes are on the crystal's structure and ground state.", "r²SCAN can give a metal moments that are too large, or that the real one lacks, and can choose the wrong order."], "caution": "The crystal's structure or ground state is in some doubt; see the notes after the results.", "values": {"anisotropy_constant_MJ_per_m3": 0.48, "anisotropy_energy_meV_per_magnetic_atom": 0.07, "easy_axis": "a", "hard_axis": "b", "direction_is_clear_of_the_k_point_error": true, "spin_magnetisation_T": 0.12, "orbital_moments_μB": {"spins along a": {"Zr": -0.001, "V": -0.029, "Fe": 0.043}, "spins along c": {"Zr": -0.005, "V": -0.023, "Fe": 0.044}}}, "structure": {"cell": {"a": 5.201, "b": 5.107, "c": 7.137}, "sites": [["Zr", "4e", 0, 0.25, 0.6272], ["V", "4c", 0.25, 0.25, 0.25], ["Fe", "4a", 0, 0, 0]], "relaxed_in": "r²SCAN", "starting_structure": "a calculated one from the Alexandria database"}, "ground_state": {"method": "r²SCAN", "program": "dft", "energy_above_hull_meV_per_atom": 0, "magnetic_order": "ferrimagnetic", "kind_of_order_is_decided_in_this_method": false}, "notes_on_the_results": {"notes": ["Spin–orbit coupling is added to the collinear state by second variation. In r²SCAN the spin moments within atomic spheres are Zr −0.19, V −1.11, Fe 2.28 μB. The magnetic atoms are taken to be those of V and Fe.", "The easiest direction is a. Spins along c cost 0.070 meV per magnetic atom more, and along b, the hardest, 0.127. The barrier between the first two is K = 0.48 MJ/m³, to within about 0.02 from the k-points and how they are summed.", "In meV per magnetic atom, the energy along c less that along a is made of +0.060 from spin–orbit coupling in second variation with smearing, −0.004 from removing the smearing and +0.015 from the dipolar fields between the atoms (without a sample's shape). Half the change in each element's spin–orbit energy is Zr +0.053, V −0.017, Fe +0.023. That splits what two elements cause together equally between them, and would add up to the first part if second order were exact.", "Orbital moments are means over a site's atoms, projected on orthogonalised (Löwdin) atomic orbitals, in second variation, and positive where parallel to the atom's spin.", "The anisotropy field 2|K|/M would be 10.3 T and the hardness 6.65, but no field, magnetic hardness or energy product is given as a value where μ₀M is under 0.2 T.", "The dipolar part is summed over the spin density of the run without spin–orbit coupling. It leaves out each atom's field on itself, taking an atom to be all the points that lie nearest to it.", "In its projected form, r²SCAN sees the spin density only along the direction that is being tested, so a tilt of the spins away from that direction has no exchange field. Symmetry lets the spins cant when they lie along some of these directions. The projected form leaves out the energy of that canting, which can exceed the whole anisotropy, and reverse its sign.", "The finest k-mesh has 3,456 points. The directions' energies are summed on it by tetrahedra, which have no smearing but converge more slowly with the k-mesh. The density, the spin and orbital moments and the elements' shares have a Gaussian smearing of 0.1 eV. The PAW data and the cutoff, of 561 eV, are the defaults of the DFT code.", "The remaining notes are on the crystal's structure and ground state.", "The magnetic order is undecided, since the lowest states are too close to rank with confidence."]}, "run_times": {"this_property": ["r²SCAN single point (6 atoms, 432 k-points, spin-polarised): 51 s on 4 vCPUs (Intel Xeon).", "NumPy and SciPy, dipolar sum over the spin density: 5 s on 4 vCPUs (Intel Xeon).", "r²SCAN single point with force-theorem magnetic anisotropy, continued from the converged state (6 atoms, 432 k-points, 3,456-point k-mesh for the non-self-consistent bands, spin-polarised): 9.3 min on 4 vCPUs (Intel Xeon).", "Together these used 41 vCPU-minutes."]}}